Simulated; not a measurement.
{"formula": "C11H8FNO", "space_group": "P-1", "property": "Bader charges", "method": {"name": "r²SCAN+rVV10, with Bader's analysis of the density", "program": "our DFT code", "known_error": "In our tests on over 100 crystals, our DFT code's and VASP's mean charges of an element differed by 0.01 e in the median, and by about 0.3 e at most, in perchlorates, where our DFT code's match a calculation with all the electrons."}, "notes": ["Sites are numbered by element in the order of the structure's list, and are given only where an element's atoms differ by 0.05 e or more.", "A Bader charge is not an oxidation state: in a salt it's usually smaller, and in an alloy it also counts how the atoms share the space.", "Our own script averages the atoms' charges, and gives any maximum of the density on a bond between two like atoms of a non-metal or metalloid to those atoms.", "The remaining notes are on the crystal's structure and ground state.", "In a crystal of molecules, the gap in r²SCAN+rVV10 was typically 35 to 45% narrower than by G₀W₀ in our tests."], "structure": {"cell": {"a": 3.699, "b": 10.634, "c": 10.818, "alpha": 100.02, "beta": 95.02, "gamma": 99.68}, "sites": [["C", "2i", 0.0194, 0.3723, 0.3689], ["C", "2i", 0.0597, 0.8101, 0.5303], ["C", "2i", 0.0905, 0.3193, 0.4748], ["C", "2i", 0.126, 0.8272, 0.0158], ["C", "2i", 0.1414, 0.8458, 0.1474], ["C", "2i", 0.1913, 0.7037, 0.7403], ["C", "2i", 0.2763, 0.888, 0.6354], ["C", "2i", 0.244, 0.7101, 0.9743], ["C", "2i", 0.2691, 0.6412, 0.85], ["C", "2i", 0.268, 0.74, 0.1836], ["C", "2i", 0.3376, 0.8338, 0.7413], ["H", "2i", 0.0314, 0.8889, 0.9557], ["H", "2i", 0.0575, 0.9237, 0.2096], ["H", "2i", 0.1332, 0.4729, 0.3685], ["H", "2i", 0.2575, 0.3759, 0.56], ["H", "2i", 0.3182, 0.7169, 0.276], ["H", "2i", 0.393, 0.988, 0.6338], ["H", "2i", 0.4342, 0.578, 0.0831], ["H", "2i", 0.5071, 0.8931, 0.8246], ["O", "2i", 0.3486, 0.531, 0.8311], ["N", "2i", 0.325, 0.6596, 0.0798], ["F", "2i", 0.0086, 0.1373, 0.5725]], "relaxed_in": "r²SCAN+rVV10", "starting_structure": "a measured one from the Crystallography Open Database"}, "values": {"mean_charges_e": {"C": 0.2, "H": 0.13, "O": -1.21, "N": -1.34, "F": -0.7}, "charges_of_unlike_sites_e": {"C1": -0.01, "C2": 0.45, "C3": 0.0, "C4": -0.05, "C5": -0.02, "C6": -0.02, "C7": 0.01, "C8": 0.39, "C9": 0.98, "C10": 0.47, "C11": -0.02, "H1": 0.06, "H2": 0.07, "H3": 0.07, "H4": 0.08, "H5": 0.09, "H6": 0.1, "H7": 0.52, "H8": 0.06}, "mean_basin_volumes_Å3": {"C": 10.0, "H": 6.0, "O": 18.1, "N": 13.2, "F": 15.4}}, "ground_state": {"method": "r²SCAN+rVV10", "program": "our DFT code", "energy_above_hull_meV_per_atom": 262, "magnetic_order": "none"}, "notes_on_the_results": {"notes": ["The remaining notes are on the crystal's structure and ground state.", "Its volume ends 9% smaller than in the measured structure from which it began. The calculation leaves out thermal and zero-point expansion."]}, "run_times": {"this_property": ["Our DFT code, r²SCAN+rVV10 single point with Bader charges (44 atoms, 108 k-points): 31 s on 16 vCPUs (Intel Xeon)."]}}